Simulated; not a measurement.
{"capacitor": "A film of wurtzite Al₀.₆₇Sc₀.₃₃N (0001), 8 cation planes thick, at the polar bulk's lattice, between Pt(111) electrodes, with 1/3 H added for each outermost cation at the top face", "model": "It's a periodic stack at 0 K, which starts as one domain with abrupt, coherent interfaces, though the search may move their outermost anions. One slab of the electrode joins the film's top to the next image's bottom, which shorts the capacitor. The cell's area is 27.6 Å², each plane has 3 of the film's cations, and the electrodes are strained onto it. The alloy is one ordered arrangement, with the same composition in every layer, and its rarer cations in zigzag chains of neighbours across the film, so its gap can differ from a random alloy's. Unless a change is named, the film starts stoichiometric, in whole bilayers. Polarisation is counted from the flat, layered form's, so it points to the metal-polar face.", "method": "Plane-wave PAW DFT in VASP 6.6.1 at 520 eV, with 6 irreducible k-points, Gaussian smearing of 0.15 eV and no spin. For each face the learned potential PET-MAD proposed structures, from a basin-hopping search of the registry and the outermost atoms' places, at one orientation of the electrode. Where it found several low ones, they were ranked by three DFT steps each, in a film of 6 cation planes whose middle was held as in the bulk. The whole stack's atoms and its third cell vector were then relaxed in r²SCAN+rVV10, with PET-MAD proposing the steps. Every other method is a single point on that structure. A barrier is the distance from the Fermi level to the film's band edge, extrapolated to its outermost cations along the straight line of the electrostatic potential at its middle's atoms, whose slope is the field. In a polar (001) fluorite that line is fitted with a tail from each face, which falls to 31% a plane, so its field is the one that the middle would have without the faces' distortions. r²SCAN+rVV10's edges are those of a crystal that repeats the film's middle, on a Γ-centred mesh and without spin–orbit coupling. Each other method's edges are those, moved by its difference from r²SCAN+rVV10 in the bulk. r²SCAN+rVV10, PBEsol, LDA and RPBE, whose gaps are too small, are each self-consistent in the whole stack, as is TASK, whose gap is wider. The values with HSE06's edges keep r²SCAN+rVV10's potential and Fermi level in the stack. The polarisation is the Berry phase of the crystal that repeats the middle, and the displacement field adds the electrons' response to the film's field, by PBEsol's optical permittivity. A layer's offset is null where it lacks a fifth or more of the bulk's anions. A contact is a pair within 1.2 times the sum of its covalent radii, and isn't a bond where anions lie between two metals.", "known_errors": "These ideal interfaces miss our marks against measured ones, which are rough, oxidised and full of defects. Our 52 barriers with HSE06's edges are a mean of 0.6 eV (28%) off, counting three that we couldn't calculate as wholly wrong, and their changes between electrodes 0.47 eV (94%), with 71% of signs right. In GaN the Fermi level always came out too near the valence band, by up to 1.2 eV. In our own tests, HSE06 in the whole stack differed from its edges alone by a mean of 0.15 eV, and by up to 0.7 (25%). An electrode twice as thick moved two stacks' barriers by up to 0.07 eV (3%), and Quantum ESPRESSO matched VASP's PBEsol barriers to a mean of 0.01 eV (under 1%). The barriers' changes on switching also miss our mark. Eight are a mean of 0.7 eV (130%) from measured ones, which is worse than guessing no change. SrRuO₃'s screening length on BaTiO₃ is 2.1 and 3.4 times two measured ones. An electrode twice as thick moved two stacks' changes by 0.05 eV (14 and 10%). The four built-in voltages that we checked against measurements were a mean of 1.3 V (about 190%) off, and two had the wrong sign. These energies have no measured values to be checked against. Faces of nearly the same energy can have very different barriers, and the search can miss a lower one. Between HfO₂, Hf₀.₅Zr₀.₅O₂ and ZrO₂ on one electrode, beyond the usual shift between those films, 30% of the barriers differed by over 0.25 eV (14% of their mean), and the worst by 2.5 eV, which can reverse the change on switching. So such a difference may come from the face that was found, and not from the film or electrode.", "numerical_checks": {"polarised_upwards": "The relaxation took 4 DFT points, and left a largest force of 0.019 eV/Å. A single point with spin ended with moments of up to 0.19 µB, on Pt, and an energy 0.008 eV a cell lower. A finer k-mesh moves PBEsol's barriers by up to 0.012 eV (0.4% of its gap), and the voltage across the film from 0.251 to 0.245 V (by 2%). Spin moves r²SCAN+rVV10's barriers by up to 0.002 eV (0.0% of its gap), and the voltage across the film from 0.263 to 0.261 V (by 1%).", "polarised_downwards": "The relaxation took 3 DFT points, and left a largest force of 0.030 eV/Å. A single point with spin ended with moments of up to 0.22 µB, on Pt, and an energy 0.014 eV a cell lower. A finer k-mesh moves PBEsol's barriers by up to 0.015 eV (0.5% of its gap), and the voltage across the film from -0.142 to -0.151 V (by 7%). Spin moves r²SCAN+rVV10's barriers by up to 0.006 eV (0.2% of its gap), and the voltage across the film from -0.182 to -0.170 V (by 7%)."}, "the_film's_bulk": {"lattice": "stress-free", "atoms_in_its_cell": 12, "that_cell's_r²SCAN+rVV10_edges_A": [5.636, 5.657, 4.96], "angles_deg": [90.0, 90.0, 119.9], "gaps_eV": {"r²SCAN+rVV10": 3.28, "PBEsol": 2.8, "LDA": 2.75, "RPBE": 2.94, "TASK": 3.93, "HSE06": 4.2}, "the_polar_phase's_r²SCAN+rVV10_polarisation_across_the_film_uC_per_cm2": 106.3, "its_PBEsol_optical_permittivity": 5.7}, "the_electrodes": {"crystal": "fcc Pt", "face": "Pt(111)", "r²SCAN+rVV10_bulk_a_b_c_A": [3.935, 3.935, 3.935], "principal_strains_to_fit_the_film_percent": [1.8, 1.3], "atomic_planes": 5, "atoms_in_its_first_plane": {"Pt": 4}}, "on_switching": {"about": "Each polarity has its own lowest interfaces, so these include any change in their bonding or registry, which a real electrode may not follow. The effective screening length is ε₀ times the barrier's change over the displacement field's, and is negative where that bonding outweighs the imperfect screening.", "the_bottom_electrode": {"electron_barrier_with_the_polarisation_pointing_away_less_towards_it_eV": {"r²SCAN+rVV10": -0.3, "PBEsol": -0.29, "LDA": -0.27, "RPBE": -0.28, "the_methods_agree_in_sign": "yes", "PBEsol_on_a_finer_k-mesh": -0.29, "r²SCAN+rVV10_with_spin": -0.29}, "r²SCAN+rVV10_effective_screening_length_A": -0.012}, "the_top_electrode": {"electron_barrier_with_the_polarisation_pointing_away_less_towards_it_eV": {"r²SCAN+rVV10": -0.15, "PBEsol": -0.11, "LDA": -0.08, "RPBE": -0.12, "the_methods_agree_in_sign": "yes", "PBEsol_on_a_finer_k-mesh": -0.11, "r²SCAN+rVV10_with_spin": -0.14}, "r²SCAN+rVV10_effective_screening_length_A": -0.006}, "built-in_voltage_as_the_top's_electron_barrier_less_the_bottom's_interpolated_to_no_displacement_field_V": {"r²SCAN+rVV10": 0.04, "PBEsol": 0.05, "LDA": 0.05, "RPBE": 0.04, "the_methods_agree_in_sign": "too close to tell"}, "mean_of_the_two_electron_barriers_upwards_less_downwards_eV": {"r²SCAN+rVV10": -0.08, "PBEsol": -0.09, "LDA": -0.09, "RPBE": -0.08, "the_methods_agree_in_sign": "yes"}, "energy_polarised_upwards_less_downwards_J_per_m2": {"r²SCAN+rVV10": 0.21, "PBEsol": 0.16, "LDA": 0.14, "RPBE": 0.28, "the_methods_agree_in_sign": "yes", "PBEsol_on_a_finer_k-mesh": 0.19, "r²SCAN+rVV10_with_spin": 0.21}, "r²SCAN+rVV10_voltage_on_the_top_electrode_that_would_make_both_equally_stable_to_first_order_V": -0.1}, "what_the_change_does": {"about": "These are against the same capacitor with no change. The changed face was searched afresh, so they include any change in its reconstruction or registry, which can outweigh a small change's own effect. The H comes from H₂ at 0 K, with no zero-point energy or correction of the molecule's binding.", "without_the_change": "It stays polar, with 102% of the bulk's polarisation across its middle.", "polarised_upwards": {"outcome": "It stays polar, with 101% of the bulk's polarisation across its middle.", "shift_of_the_top's_electron_barrier_eV": {"r²SCAN+rVV10": -0.07, "PBEsol": -0.07, "LDA": -0.07, "RPBE": -0.07, "TASK": -0.08, "the_methods_agree_in_sign": "yes"}, "energy_of_the_change_eV_for_each_atom_added": {"r²SCAN+rVV10": -0.19, "PBEsol": -0.3, "LDA": -0.47, "RPBE": 0.08, "the_methods_agree_in_sign": "no", "PBEsol_on_a_finer_k-mesh": -0.28, "r²SCAN+rVV10_with_spin": -0.18}}, "polarised_downwards": {"outcome": "It stays polar, with 102% of the bulk's polarisation across its middle.", "shift_of_the_top's_electron_barrier_eV": {"r²SCAN+rVV10": 0.13, "PBEsol": 0.16, "LDA": 0.16, "RPBE": 0.14, "the_methods_agree_in_sign": "yes"}, "energy_of_the_change_eV_for_each_atom_added": {"r²SCAN+rVV10": -0.55, "PBEsol": -0.58, "LDA": -0.71, "RPBE": -0.41, "the_methods_agree_in_sign": "yes", "PBEsol_on_a_finer_k-mesh": -0.6, "r²SCAN+rVV10_with_spin": -0.55}}}, "polarised_upwards": {"outcome": "It stays polar, with 101% of the bulk's polarisation across its middle.", "between_the_outermost_cation_planes_A": 17.45, "barriers_at_the_bottom_and_top_eV": {"HSE06's edges on r²SCAN+rVV10's line-up": {"for_electrons": [2.22, 2.48], "for_holes": [2.04, 1.78]}, "r²SCAN+rVV10": {"for_electrons": [1.88, 2.15], "for_holes": [1.46, 1.2]}, "PBEsol": {"for_electrons": [1.56, 1.81], "for_holes": [1.3, 1.05]}, "LDA": {"for_electrons": [1.53, 1.76], "for_holes": [1.28, 1.05]}, "RPBE": {"for_electrons": [1.67, 1.91], "for_holes": [1.33, 1.09]}, "TASK": {"for_electrons": [2.37, 2.65], "for_holes": [1.62, 1.34]}, "PBEsol_on_a_finer_k-mesh": {"for_electrons": [1.56, 1.8], "for_holes": [1.3, 1.06]}, "r²SCAN+rVV10_with_spin": {"for_electrons": [1.88, 2.15], "for_holes": [1.46, 1.2]}}, "upward_field_in_the_film_MV_per_cm": {"r²SCAN+rVV10": 1.5, "PBEsol": 1.4, "LDA": 1.3, "RPBE": 1.4, "TASK": 1.6}, "r²SCAN+rVV10_in_the_middle": {"upward_polarisation_of_its_structure_at_no_field_uC_per_cm2": 107.7, "upward_displacement_field_uC_per_cm2": 108.5, "strain_across_the_film_percent": 0.2}, "r²SCAN+rVV10_cation_planes_from_the_bottom": {"height_A": [0.0, 2.51, 5.0, 7.48, 9.97, 12.45, 14.92, 17.45], "cations'_offset_above_their_layer's_anions_A": [0.44, 0.52, 0.51, 0.51, 0.51, 0.51, 0.5, 0.56], "that_offset_in_the_bulk_A": [0.5, 0.5, 0.5, 0.5, 0.5, 0.5, 0.5, 0.5], "states_at_the_Fermi_level_per_eV_and_cation": [0.021, 0.0027, 0.00032, 7.7e-05, 0.00021, 0.00065, 0.0054, 0.015], "cations'_mean_Bader_charge_e": [2.23, 2.23, 2.22, 2.23, 2.23, 2.23, 2.23, 2.19]}, "r²SCAN+rVV10_interfaces": {"bottom": {"outermost_cations_to_the_electrode's_first_plane_A": 2.57, "that_plane's_buckling_A": 0.39, "outermost_non-metals'_heights_beyond_those_cations_A": {"N": [0.33, 0.5, 0.5]}, "contacts_from_the_film_to_the_electrode": [{"pair": "N–Pt", "per_nm2": 10.9, "shortest_and_mean_A": [2.09, 2.12]}, {"pair": "Sc–Pt", "per_nm2": 14.5, "shortest_and_mean_A": [2.66, 3.32]}, {"pair": "Al–Pt", "per_nm2": 21.7, "shortest_and_mean_A": [3.03, 3.05]}], "Bader_charge_of_the_electrode's_nearer_half_e_per_nm2": 0.66, "outermost_non-metals'_mean_Bader_charges_e": {"N": -1.82}, "search": "PET-MAD relaxed 192 structures, and DFT tried 4. In J/m² over the chosen one they had 0.00, 0.01, 0.24, 0.23 in r²SCAN+rVV10, roughly, and 0.00, 0.07, 0.19, 0.21 on PET-MAD."}, "top": {"outermost_cations_to_the_electrode's_first_plane_A": 2.48, "that_plane's_buckling_A": 0.1, "outermost_non-metals'_heights_beyond_those_cations_A": {"H": [1.79], "N": [-0.58, -0.56, -0.55]}, "contacts_from_the_film_to_the_electrode": [{"pair": "H–Pt", "per_nm2": 10.9, "shortest_and_mean_A": [1.79, 1.82]}, {"pair": "Al–Pt", "per_nm2": 7.2, "shortest_and_mean_A": [2.56, 2.61]}, {"pair": "Sc–Pt", "per_nm2": 10.9, "shortest_and_mean_A": [2.85, 2.98]}], "Bader_charge_of_the_electrode's_nearer_half_e_per_nm2": -4.87, "outermost_non-metals'_mean_Bader_charges_e": {"H": -0.08, "N": -2.19}, "search": "PET-MAD relaxed 192 structures, and DFT tried 4. In J/m² over the chosen one they had 0.00, 0.03, 0.03, 0.07 in r²SCAN+rVV10, roughly, and 0.00, 0.04, 0.06, 0.06 on PET-MAD."}}, "r²SCAN+rVV10_structure": {"formula": "N24Sc8Al16H1Pt20", "cell_A": [[5.636, 0.0, 0.0], [-2.818, 4.905, 0.0], [0.096, 2.618, 31.557]], "atoms_x_y_z_A": "Pt 2.86 3.27 -4.87; Pt 1.43 0.91 -4.85; Pt 4.16 0.84 -4.85; Pt 0.00 3.31 -4.80; Pt 0.00 0.04 -2.83; Pt -1.32 2.36 -2.52; Pt 1.50 2.62 -2.52; Pt 2.65 0.03 -2.44; N -1.04 1.88 -0.50; N 1.78 3.08 -0.50; N 2.14 0.03 -0.33; Sc 5.62 0.03 -0.16; Al 0.04 3.27 0.08; Al 2.86 1.70 0.08; N 0.11 3.16 1.96; N 2.93 1.81 1.96; N 5.52 0.03 2.07; Sc 1.96 0.03 2.47; Al -0.92 1.70 2.54; Al 1.90 3.27 2.54; N -0.99 1.80 4.42; N 1.83 3.16 4.42; N 2.05 0.03 4.62; Sc 5.60 0.03 4.96; Al 0.05 3.25 5.02; Al 2.86 1.71 5.02; N 0.12 3.15 6.90; N 2.94 1.81 6.90; N 5.53 0.03 7.11; Sc 1.98 0.03 7.43; Al -0.92 1.71 7.51; Al 1.90 3.25 7.51; N -0.99 1.81 9.39; N 1.83 3.15 9.39; N 2.06 0.03 9.59; Sc 5.60 0.03 9.92; Al 2.87 1.72 9.99; Al 0.05 3.25 10.00; N 0.13 3.15 11.87; N 2.95 1.82 11.87; N 5.52 0.03 12.09; Sc 2.00 0.03 12.37; Al -0.92 1.72 12.49; Al 1.90 3.24 12.50; N -1.00 1.83 14.37; N 1.82 3.13 14.38; N 2.09 0.03 14.51; Sc -0.01 0.04 14.79; Al 0.04 3.27 14.98; Al 2.87 1.69 14.99; N 0.10 3.16 16.87; N 5.52 0.04 16.89; N 2.92 1.80 16.90; Al 1.91 3.32 17.38; Al -0.91 1.67 17.47; Sc -0.91 4.90 17.51; H 1.46 1.86 19.24; Pt 0.01 1.03 19.89; Pt 1.51 3.53 19.91; Pt -1.35 3.47 19.97; Pt 2.92 0.98 19.98; Pt 1.48 0.20 22.24; Pt 0.08 2.66 22.25; Pt 4.32 0.21 22.26; Pt 2.88 2.66 22.26; Pt 2.90 4.29 24.48; Pt 1.50 1.84 24.49; Pt 0.08 4.29 24.50; Pt 4.30 1.83 24.50"}}, "polarised_downwards": {"outcome": "It stays polar, with 102% of the bulk's polarisation across its middle.", "between_the_outermost_cation_planes_A": 17.45, "barriers_at_the_bottom_and_top_eV": {"HSE06's edges on r²SCAN+rVV10's line-up": {"for_electrons": [2.52, 2.34], "for_holes": [1.75, 1.93]}, "r²SCAN+rVV10": {"for_electrons": [2.18, 2.0], "for_holes": [1.17, 1.36]}, "PBEsol": {"for_electrons": [1.85, 1.71], "for_holes": [1.02, 1.16]}, "LDA": {"for_electrons": [1.8, 1.68], "for_holes": [1.02, 1.14]}, "RPBE": {"for_electrons": [1.95, 1.79], "for_holes": [1.06, 1.22]}, "PBEsol_on_a_finer_k-mesh": {"for_electrons": [1.84, 1.69], "for_holes": [1.02, 1.17]}, "r²SCAN+rVV10_with_spin": {"for_electrons": [2.17, 2.0], "for_holes": [1.18, 1.35]}}, "upward_field_in_the_film_MV_per_cm": {"r²SCAN+rVV10": -1.0, "PBEsol": -0.8, "LDA": -0.7, "RPBE": -0.9}, "r²SCAN+rVV10_in_the_middle": {"upward_polarisation_of_its_structure_at_no_field_uC_per_cm2": -107.9, "upward_displacement_field_uC_per_cm2": -108.4, "strain_across_the_film_percent": 0.2}, "r²SCAN+rVV10_cation_planes_from_the_bottom": {"height_A": [0.0, 2.54, 5.02, 7.5, 9.98, 12.47, 14.97, 17.45], "cations'_offset_above_their_layer's_anions_A": [-0.56, -0.51, -0.51, -0.51, -0.51, -0.52, -0.51, -0.41], "that_offset_in_the_bulk_A": [-0.5, -0.5, -0.5, -0.5, -0.5, -0.5, -0.5, -0.5], "states_at_the_Fermi_level_per_eV_and_cation": [0.017, 0.0097, 0.00072, 0.0003, 8e-05, 0.00027, 0.0025, 0.017], "cations'_mean_Bader_charge_e": [2.19, 2.23, 2.23, 2.23, 2.23, 2.23, 2.24, 2.23]}, "r²SCAN+rVV10_interfaces": {"bottom": {"outermost_cations_to_the_electrode's_first_plane_A": 2.41, "that_plane's_buckling_A": 0.1, "outermost_non-metals'_heights_beyond_those_cations_A": {"N": [-0.62, -0.62, -0.44]}, "contacts_from_the_film_to_the_electrode": [{"pair": "Al–Pt", "per_nm2": 7.2, "shortest_and_mean_A": [2.52, 2.53]}, {"pair": "Sc–Pt", "per_nm2": 14.5, "shortest_and_mean_A": [2.69, 3.13]}], "Bader_charge_of_the_electrode's_nearer_half_e_per_nm2": -5.29, "outermost_non-metals'_mean_Bader_charges_e": {"N": -2.18}, "search": "PET-MAD relaxed 192 structures, and DFT tried 4. In J/m² over the chosen one they had 0.00, 0.02, 0.01, 0.26 in r²SCAN+rVV10, roughly, and 0.00, 0.01, 0.03, 0.30 on PET-MAD."}, "top": {"outermost_cations_to_the_electrode's_first_plane_A": 2.78, "that_plane's_buckling_A": 0.3, "outermost_non-metals'_heights_beyond_those_cations_A": {"H": [1.11], "N": [0.06, 0.58, 0.58]}, "contacts_from_the_film_to_the_electrode": [{"pair": "N–Pt", "per_nm2": 7.2, "shortest_and_mean_A": [2.1, 2.11]}, {"pair": "Sc–Pt", "per_nm2": 14.5, "shortest_and_mean_A": [2.78, 3.34]}, {"pair": "Al–Pt", "per_nm2": 7.2, "shortest_and_mean_A": [3.04, 3.05]}], "bonds_between_non-metals": [{"pair": "N–H", "per_nm2": 3.6, "shortest_and_mean_A": [1.05, 1.05]}], "Bader_charge_of_the_electrode's_nearer_half_e_per_nm2": -0.23, "outermost_non-metals'_mean_Bader_charges_e": {"H": 0.39, "N": -1.87}, "search": "PET-MAD relaxed 192 structures, and DFT tried 3. In J/m² over the chosen one they had 0.00, 0.33, 0.27 in r²SCAN+rVV10, roughly, and 0.00, 0.19, 0.25 on PET-MAD."}}, "r²SCAN+rVV10_structure": {"formula": "N24Sc8Al16H1Pt20", "cell_A": [[5.636, 0.0, 0.0], [-2.818, 4.905, 0.0], [1.236, -0.768, 31.647]], "atoms_x_y_z_A": "Pt 1.15 3.99 -6.95; Pt -1.67 4.01 -6.94; Pt -0.27 1.56 -6.93; Pt 2.56 1.55 -6.91; Pt -0.25 3.20 -4.72; Pt 1.15 0.76 -4.71; Pt 3.99 0.75 -4.69; Pt 2.58 3.22 -4.69; Pt -0.26 4.84 -2.48; Pt 1.15 2.38 -2.40; Pt 3.98 2.40 -2.38; Pt 2.57 4.84 -2.37; Sc 0.81 4.90 -0.01; Al 3.70 3.22 0.00; Al 0.88 1.67 0.01; N -2.73 4.89 0.44; N 2.67 1.76 0.62; N -0.15 3.13 0.62; Al 2.74 1.66 2.50; Al -0.08 3.23 2.50; Sc 2.80 4.90 2.60; N 0.72 4.90 2.95; N 3.77 3.11 3.10; N 0.95 1.77 3.10; Al 3.70 3.22 4.98; Al 0.88 1.67 4.98; Sc 0.80 4.90 5.10; N -2.74 4.90 5.40; N 2.66 1.78 5.59; N -0.16 3.11 5.59; Al 2.74 1.68 7.47; Al -0.08 3.21 7.47; Sc -2.81 4.90 7.57; N 0.73 4.90 7.86; N 3.78 3.11 8.08; N 0.96 1.78 8.08; Al 3.70 3.21 9.96; Al 0.89 1.68 9.96; Sc 0.80 4.90 10.02; N -2.75 4.90 10.35; N 2.66 1.77 10.57; N -0.15 3.12 10.57; Al 2.74 1.67 12.45; Al -0.08 3.23 12.45; Sc 2.80 4.90 12.50; N 0.73 4.90 12.90; N 3.77 3.13 13.03; N 0.95 1.76 13.03; Al 3.70 3.24 14.90; Al 0.89 1.66 14.90; Sc 0.84 4.90 15.09; N -2.69 4.90 15.43; N 2.65 1.81 15.50; N -0.16 3.09 15.50; Al 2.73 1.71 17.36; Al -0.09 3.18 17.36; N 0.69 4.90 17.52; Sc -2.75 4.90 17.65; N 1.01 1.85 18.03; N 3.83 3.04 18.04; H 0.81 4.90 18.56; Pt 0.98 2.33 20.08; Pt 3.80 2.53 20.09; Pt 2.34 4.89 20.37; Pt -0.44 4.89 20.38; Pt 2.40 1.63 22.48; Pt -0.46 1.64 22.48; Pt 0.96 3.99 22.50; Pt -1.86 4.05 22.54"}}, "run_times": ["r²SCAN+rVV10 relaxation of the film's bulk crystal in VASP (12 atoms): 1,844 s on 32 vCPUs (AMD EPYC).", "r²SCAN+rVV10, PBEsol, LDA, RPBE, TASK band edges of the film's bulk crystal in VASP (12 atoms): 82 s on 32 vCPUs (Intel Xeon).", "HSE06 band edges of the film's bulk crystal in VASP (12 atoms): 927 s on 32 vCPUs (AMD EPYC).", "r²SCAN+rVV10 Berry phases and PBEsol optical permittivity of the film's bulk crystal in VASP (12 atoms): 672 s on 32 vCPUs (AMD EPYC).", "r²SCAN+rVV10 relaxation of an electrode's bulk crystal in VASP (4 atoms): 309 s on 16 vCPUs (AMD EPYC).", "r²SCAN+rVV10 relaxation and single points of a molecule in VASP (2 atoms): 117 s on 16 vCPUs (AMD EPYC).", "search for an interface's structure with the learned potential PET-MAD, 4 runs (44 to 45 atoms): 220 to 300 s each on 32 vCPUs (AMD EPYC, Intel Xeon).", "first relaxation of a capacitor with the learned potential PET-MAD, 17 runs (56 to 69 atoms): 14 to 23 s each on 8 vCPUs (AMD EPYC, Intel Xeon).", "r²SCAN+rVV10 relaxation of a capacitor in VASP, with steps from PET-MAD, 17 runs (56 to 69 atoms): 645 to 1,100 s each on 32 vCPUs (AMD EPYC, Intel Xeon).", "r²SCAN+rVV10 single point of a capacitor in VASP, with Bader charges by critic2, 3 runs (68 to 69 atoms): 394 to 491 s each on 32 vCPUs (AMD EPYC).", "PBEsol, LDA, RPBE single points of a capacitor in VASP, 3 runs (68 to 69 atoms): 407 to 484 s each on 32 vCPUs (AMD EPYC, Intel Xeon).", "PBEsol single point of a capacitor in VASP, 3 runs (68 to 69 atoms): 445 to 540 s each on 32 vCPUs (AMD EPYC).", "r²SCAN+rVV10 single point of a capacitor with spin in VASP, 3 runs (68 to 69 atoms): 790 to 1,129 s each on 32 vCPUs (AMD EPYC, Intel Xeon).", "TASK single point of a capacitor in VASP, 2 runs (68 to 69 atoms): 407 to 501 s each on 32 vCPUs (AMD EPYC).", "r²SCAN+rVV10 band edges and Berry phase of a crystal that repeats the film's middle in VASP, 3 runs (12 atoms): 76 to 129 s each on 32 vCPUs (AMD EPYC).", "single points of a capacitor in VASP, with no result: 788 s on 32 vCPUs (AMD EPYC)."]}